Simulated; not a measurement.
{"material": "amorphous SiO₂/largely crystalline HfO₂ with an oxide layer of 75% Sn and 25% Nb", "family": "dipole layers between amorphous silica and largely crystalline hafnia", "design": {"dopant": "Sn", "codopant": "Nb", "share": 25}, "added_cations_1e14_per_cm2": {"Nb": 1.81, "Sn": 5.44}, "method": "Learned potentials made this structure. NEP89 quenched the two films, and PET-MAD relaxed them, and then, with every mass set to 25 u, melted the middle of the stack at 5000 K, held it at 3200 K for 4.5 ps, cooled it to 1400 K in 9 ps and then to 100 K, and relaxed it. r²SCAN at 500 eV (PAW, Γ point, dipole correction) then relaxed it for up to 12 steps, towards 0.12 eV/Å. Atoms tagged 0 stayed where the potentials put them, and those tagged 2 moved as one body. The undoped stacks' and crystalline oxides' values were calculated beforehand in the DFT code, with the same PAW files. A threshold shift is the vacuum step of a blank, which is the same stack with a layer of HfO₂, less this stack's.", "check_against_measurements": "This method missed its check: for six elements, differences between mean shifts were 0.32 V off, where 0.25 was allowed and predicting no change gives 0.44. That supports a large change's direction, and not its size. The other quantities are unchecked. No measured shift was compared for Nb. No measured shift was compared for Sn.", "limits": "There is no silicon channel, gate metal or fixed charge, and the layer was put at the interface by hand. The potentials have no explicit long-range electrostatics. PET-MAD's energies favour large dipoles more than r²SCAN's do, so it probably exaggerates differences between layers. The slab's free faces can set its gap. The melt's height is fixed by an assumed volume for each oxide, which the added thickness mostly repeats.", "note": "This is one small glass. Its step scatters from glass to glass by 0.6 to 1.2 V, depending on the layer, so only the mean of many is a prediction. A state's shares are as the DFT code divides it among the atoms, and another division would give other shares.", "zero_of_the_shifts": "The blank only adds HfO₂ to HfO₂, which should shift nothing, yet its vacuum step lies 0.26 ± 0.05 V from that of the stack with no layer, for an unknown cause. So the zero of these shifts is unsure by about that much, and those from the blank were mostly more negative than the measured ones. This layer's mean shift is negative from the blank and positive from the stack with no layer, so the calculation doesn't show which way it moves a threshold.", "threshold_shift_of_all_cells_V": {"mean": -0.129, "standard_error": 0.076, "cells": 112, "mean_from_the_stack_with_no_layer": 0.129}, "r2SCAN": {"vacuum_step_hafnia_less_silica_eV": -2.187, "slab_gap_eV": 2.65, "highest_filled_state_shares": {"Si": 0.01, "O": 0.96, "Hf": 0.0, "Nb": 0.01, "Sn": 0.01}, "lowest_empty_state_shares": {"Si": 0.02, "O": 0.53, "Hf": 0.04, "Nb": 0.01, "Sn": 0.41}, "threshold_shift_V": 1.026, "largest_force_left_eV_per_angstrom": 1.322, "dopants": {"Nb": {"effective_coordination_number": 4.03, "oxygen_bond_angstrom": 1.881, "share_of_its_oxygens_on_Si": 0.22, "share_of_its_oxygens_on_Hf": 0.22}, "Sn": {"effective_coordination_number": 4.75, "oxygen_bond_angstrom": 2.011, "share_of_its_oxygens_on_Si": 0.41, "share_of_its_oxygens_on_Hf": 0.27}}, "Si_O_Si_bridges": 42, "oxygens_on_one_Si": 12, "O_O_bonds": 0}, "structure_from_the_learned_potentials": {"cell_angstrom": [10.5, 10.5, 30.0], "elements": "Si Si O O Si O Si O Si Si O O O O O O Si O O Si O O Si O O O O O Si O O O O Si O O Si Si O O Si O Si Si O O Si Si O O O O O O Si O O O O O O O Si O O Si O Si Si O O Si O O O O O O Hf O Hf O O O Hf O O O O O O O Hf O O Hf O O O Hf O Hf Hf Hf Hf O Hf O Hf Hf O Hf O O O O O Hf O O Hf Hf O O Hf Hf O O O O O O O O O Hf Hf O O O Hf O Hf Hf O O O O Nb O O Sn Sn O Sn O O O O Sn O O O Sn O Nb Sn O O", "tags": "0101000011100001110111100100111111100110000111000101011000111001111011102221111221112111112212221111212212212112212121122121211112111222112111121111111111111111111111111", "positions_angstrom": [[4.026, 0.804, 6.332], [4.922, 2.939, 14.394], [7.85, 9.579, 5.486], [8.081, 5.766, 10.206], [6.425, 9.243, 6.244], [7.815, 1.216, 8.7], [9.622, 6.257, 6.161], [5.628, 2.714, 8.979], [4.948, 7.951, 10.905], [2.693, 2.552, 10.872], [5.463, 7.477, 12.351], [0.784, 2.546, 5.641], [5.471, 4.987, 5.692], [0.204, 5.222, 5.461], [9.85, 6.064, 7.78], [6.113, 7.584, 9.823], [6.912, 2.068, 9.774], [2.111, 1.978, 9.471], [6.724, 6.075, 7.753], [6.708, 6.154, 9.382], [10.185, 4.314, 9.688], [3.536, 3.838, 10.378], [0.828, 4.358, 12.489], [9.876, 7.841, 5.814], [8.093, 5.905, 5.652], [4.66, 9.537, 10.767], [2.8, 4.302, 5.58], [1.184, 4.244, 7.654], [8.911, 4.419, 10.671], [6.236, 1.14, 10.9], [1.556, 6.233, 9.313], [9.711, 4.466, 12.123], [5.224, 0.004, 13.109], [4.688, 4.003, 9.273], [5.641, 5.101, 9.931], [3.598, 0.368, 7.866], [8.024, 10.09, 8.61], [2.038, 6.708, 10.782], [3.88, 3.821, 13.463], [4.524, 2.376, 6.176], [1.084, 0.961, 5.944], [5.212, 10.276, 5.86], [9.383, 9.387, 6.056], [8.759, 9.61, 11.648], [1.709, 5.567, 11.87], [3.699, 1.45, 11.488], [1.238, 4.073, 6.042], [2.177, 0.593, 8.654], [4.113, 4.438, 7.833], [4.955, 4.077, 15.623], [6.049, 7.687, 5.845], [3.578, 7.132, 10.628], [2.629, 0.649, 5.464], [8.149, 9.557, 10.124], [4.137, 0.949, 16.392], [6.734, 9.429, 7.846], [9.28, 9.691, 7.661], [1.032, 0.646, 7.532], [7.903, 3.164, 10.481], [6.33, 2.322, 13.994], [1.893, 9.96, 9.78], [10.432, 10.447, 5.363], [4.257, 4.004, 6.276], [8.076, 0.08, 12.72], [7.195, 5.652, 14.043], [1.255, 9.541, 11.224], [10.272, 10.133, 11.411], [0.467, 5.274, 8.674], [4.951, 0.415, 11.589], [8.644, 8.077, 12.235], [2.112, 9.926, 12.544], [6.55, 6.152, 6.159], [5.526, 9.848, 23.825], [7.992, 8.428, 22.483], [2.977, 9.971, 23.938], [2.83, 10.48, 16.509], [1.056, 4.462, 14.135], [0.245, 1.272, 21.906], [2.613, 3.133, 18.493], [10.5, 9.999, 23.981], [9.828, 1.425, 23.628], [4.08, 6.711, 19.794], [0.249, 8.282, 21.942], [2.066, 3.41, 16.409], [9.595, 4.762, 23.496], [7.969, 6.495, 16.533], [1.478, 2.992, 11.86], [5.452, 10.494, 16.191], [7.02, 1.347, 18.333], [0.28, 4.808, 21.911], [3.088, 6.629, 23.866], [8.016, 4.577, 22.312], [5.418, 1.497, 19.71], [0.592, 3.088, 23.775], [8.461, 6.454, 23.956], [6.748, 10.033, 22.255], [6.61, 10.157, 20.205], [6.511, 5.082, 18.223], [6.53, 3.226, 19.911], [2.638, 6.547, 18.293], [5.556, 1.372, 22.02], [5.211, 8.375, 19.656], [4.231, 8.311, 23.377], [1.921, 3.084, 22.249], [7.981, 10.035, 18.57], [2.744, 8.338, 21.962], [1.633, 10.034, 22.332], [1.179, 4.864, 18.3], [4.283, 1.125, 23.629], [0.038, 1.245, 19.758], [1.374, 8.27, 18.281], [9.653, 8.104, 23.533], [0.401, 6.514, 23.837], [5.42, 5.047, 21.849], [2.822, 4.876, 22.022], [9.256, 10.094, 20.184], [5.809, 1.815, 24.637], [5.174, 4.849, 19.78], [0.874, 0.793, 14.867], [8.679, 3.034, 24.337], [6.957, 6.403, 22.439], [10.394, 4.784, 19.876], [8.067, 0.944, 22.908], [9.341, 2.878, 19.714], [4.351, 5.012, 23.531], [7.923, 6.666, 18.61], [8.129, 0.416, 15.744], [5.377, 8.459, 21.724], [1.371, 6.537, 20.153], [3.507, 3.089, 23.7], [1.342, 9.966, 20.244], [9.317, 6.575, 20.231], [9.744, 0.46, 17.946], [5.58, 6.841, 23.813], [2.761, 1.22, 22.108], [1.714, 6.538, 22.268], [7.816, 3.312, 18.254], [1.348, 3.124, 20.22], [6.039, 4.367, 24.317], [9.122, 8.298, 18.332], [2.524, 9.926, 18.46], [6.657, 6.729, 20.282], [10.488, 8.264, 19.812], [6.868, 2.882, 23.398], [4.028, 3.003, 20.043], [4.242, 1.789, 17.799], [9.793, 2.897, 16.873], [1.638, 1.296, 18.48], [6.723, 5.317, 15.862], [2.272, 6.125, 16.226], [1.109, 7.943, 11.195], [7.145, 7.458, 13.303], [6.819, 0.337, 14.243], [9.092, 4.982, 18.31], [9.916, 1.096, 16.053], [7.406, 3.629, 16.31], [3.762, 4.803, 18.268], [3.574, 8.672, 14.793], [6.701, 8.743, 14.752], [0.327, 4.567, 16.369], [3.951, 1.789, 15.047], [5.214, 6.531, 16.072], [6.581, 8.458, 18.138], [5.074, 8.476, 16.056], [4.14, 10.201, 19.631], [1.993, 9.676, 14.466], [3.01, 4.673, 15.09], [3.91, 8.318, 17.839], [0.772, 8.506, 14.75]]}, "structure_after_r2SCAN": {"cell_angstrom": [10.5, 10.5, 30.0], "elements": "Si Si O O Si O Si O Si Si O O O O O O Si O O Si O O Si O O O O O Si O O O O Si O O Si Si O O Si O Si Si O O Si Si O O O O O O Si O O O O O O O Si O O Si O Si Si O O Si O O O O O O Hf O Hf O O O Hf O O O O O O O Hf O O Hf O O O Hf O Hf Hf Hf Hf O Hf O Hf Hf O Hf O O O O O Hf O O Hf Hf O O Hf Hf O O O O O O O O O Hf Hf O O O Hf O Hf Hf O O O O Nb O O Sn Sn O Sn O O O O Sn O O O Sn O Nb Sn O O", "tags": "0101000011100001110111100100111111100110000111000101011000111001111011102221111221112111112212221111212212212112212121122121211112111222112111121111111111111111111111111", "positions_angstrom": [[4.026, 0.804, 6.332], [5.144, 3.076, 14.262], [7.85, 9.579, 5.486], [8.05, 5.794, 10.212], [6.425, 9.243, 6.244], [7.815, 1.216, 8.7], [9.622, 6.257, 6.161], [5.628, 2.714, 8.979], [4.912, 7.98, 10.887], [2.686, 2.557, 10.898], [5.455, 7.537, 12.349], [0.784, 2.546, 5.641], [5.471, 4.987, 5.692], [0.204, 5.222, 5.461], [9.85, 6.064, 7.78], [6.074, 7.592, 9.818], [6.912, 2.072, 9.753], [2.071, 1.929, 9.543], [6.724, 6.075, 7.753], [6.679, 6.164, 9.371], [10.172, 4.329, 9.689], [3.519, 3.83, 10.365], [0.763, 4.37, 12.452], [9.876, 7.841, 5.814], [8.093, 5.905, 5.652], [4.641, 9.568, 10.746], [2.8, 4.302, 5.58], [1.184, 4.244, 7.654], [8.877, 4.435, 10.641], [6.255, 1.14, 10.887], [1.574, 6.218, 9.307], [9.651, 4.447, 12.093], [5.31, 0.006, 13.07], [4.684, 4.001, 9.268], [5.615, 5.109, 9.935], [3.598, 0.368, 7.866], [8.024, 10.09, 8.61], [2.0, 6.708, 10.78], [4.214, 4.222, 13.527], [4.524, 2.376, 6.176], [1.084, 0.961, 5.944], [5.212, 10.276, 5.86], [9.383, 9.387, 6.056], [8.865, 9.692, 11.597], [1.655, 5.579, 11.866], [3.727, 1.501, 11.554], [1.238, 4.073, 6.042], [2.177, 0.593, 8.654], [4.113, 4.438, 7.833], [5.424, 3.995, 15.651], [6.049, 7.687, 5.845], [3.536, 7.161, 10.69], [2.629, 0.649, 5.464], [8.171, 9.571, 10.126], [4.283, 1.088, 16.14], [6.734, 9.429, 7.846], [9.28, 9.691, 7.661], [1.032, 0.646, 7.532], [7.882, 3.178, 10.451], [6.518, 2.415, 13.801], [1.95, 9.888, 9.712], [10.432, 10.447, 5.363], [4.257, 4.004, 6.276], [8.235, 0.194, 12.681], [7.359, 5.687, 13.757], [1.299, 9.518, 11.146], [10.365, 10.223, 11.332], [0.467, 5.274, 8.674], [4.961, 0.435, 11.564], [8.782, 8.168, 12.212], [2.209, 9.868, 12.442], [6.55, 6.152, 6.159], [5.659, 10.055, 23.528], [8.125, 8.636, 22.185], [3.109, 10.178, 23.641], [2.975, 10.629, 16.26], [0.9, 4.506, 14.062], [0.369, 1.482, 21.607], [2.826, 3.299, 18.248], [10.632, 10.206, 23.684], [9.961, 1.632, 23.331], [4.168, 6.922, 19.612], [0.376, 8.483, 21.636], [2.668, 3.633, 16.169], [9.728, 4.969, 23.198], [8.064, 6.687, 16.24], [1.497, 3.01, 11.909], [5.595, 10.623, 15.981], [7.128, 1.587, 18.068], [0.405, 5.026, 21.61], [3.22, 6.836, 23.569], [8.149, 4.784, 22.014], [5.574, 1.684, 19.452], [0.724, 3.295, 23.478], [8.594, 6.661, 23.659], [6.88, 10.24, 21.958], [6.752, 10.31, 19.863], [6.657, 5.215, 17.898], [6.67, 3.435, 19.69], [2.695, 6.761, 18.149], [5.689, 1.58, 21.722], [5.336, 8.562, 19.386], [4.364, 8.518, 23.079], [2.054, 3.291, 21.952], [8.094, 10.273, 18.124], [2.877, 8.545, 21.665], [1.765, 10.242, 22.035], [1.306, 4.998, 17.962], [4.416, 1.332, 23.332], [0.188, 1.461, 19.462], [1.464, 8.498, 18.04], [9.786, 8.311, 23.236], [0.534, 6.721, 23.54], [5.571, 5.252, 21.555], [2.954, 5.083, 21.724], [9.369, 10.318, 19.814], [5.942, 2.022, 24.34], [5.331, 5.08, 19.494], [1.039, 0.922, 14.604], [8.811, 3.241, 24.04], [7.09, 6.61, 22.141], [10.543, 4.998, 19.572], [8.2, 1.151, 22.61], [9.479, 3.085, 19.451], [4.483, 5.219, 23.233], [8.058, 6.857, 18.295], [8.269, 0.529, 15.659], [5.536, 8.642, 21.441], [1.485, 6.689, 19.848], [3.64, 3.296, 23.402], [1.452, 10.196, 19.963], [9.446, 6.833, 19.923], [9.876, 0.748, 17.655], [5.712, 7.048, 23.515], [2.894, 1.427, 21.81], [1.847, 6.746, 21.97], [7.973, 3.507, 18.085], [1.492, 3.336, 19.925], [6.172, 4.574, 24.02], [9.192, 8.527, 17.995], [2.659, 10.129, 18.213], [6.764, 6.915, 19.934], [10.533, 8.539, 19.516], [7.001, 3.089, 23.1], [4.192, 3.223, 19.766], [4.391, 1.896, 17.573], [10.278, 3.126, 16.53], [1.802, 1.5, 18.201], [7.067, 5.309, 15.574], [2.28, 6.259, 15.998], [1.043, 7.935, 11.16], [7.212, 7.54, 13.126], [6.922, 0.427, 14.128], [9.188, 5.181, 18.104], [10.072, 1.32, 15.744], [7.93, 3.768, 16.056], [3.908, 5.071, 18.005], [3.681, 8.656, 14.699], [6.865, 8.798, 14.637], [0.922, 4.613, 15.94], [4.138, 1.909, 14.785], [5.31, 6.54, 15.689], [6.615, 8.627, 17.734], [5.247, 8.566, 15.89], [4.261, 10.372, 19.391], [2.113, 9.716, 14.357], [3.78, 5.165, 15.258], [4.006, 8.435, 17.612], [0.853, 8.621, 14.722]]}, "run_times": ["melt and quench of 2 cells with the learned potential PET-MAD, 64 runs (169 atoms): 3,264 to 5,570 s each on 4 vCPUs (AMD EPYC, Intel Xeon).", "r²SCAN relaxation, 126 runs (169 atoms): 157 to 1,310 s each on 16 vCPUs (AMD EPYC, Intel Xeon).", "HSE06 single point, 3 runs (169 atoms): 434 to 859 s each on 16 vCPUs (AMD EPYC, Intel Xeon)."]}